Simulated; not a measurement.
{"formula": "TbRhIn5", "space_group": "P4/mmm", "property": "surface energy and work function", "of": {"face": "(1 1 2)", "termination": "2 In, with TbRhIn at 0.25 Å beneath it as cut"}, "method": {"name": "r²SCAN on a slab", "program": "our DFT code", "known_error": "In our r²SCAN tests, work functions were 0.2 eV too low on average and up to 0.7 (37 faces of 16 crystals), and five elements' mean surface energies within 21% of measurement; compounds' are untested."}, "notes": ["The surface stress is rough: in our test on one face of a metal, it went from 0.8 to 1.9 N/m with the mesh and the thickness.", "The cut breaks 15.4 In–In (2.95 to 3.27 Å), 9.2 Tb–In (3.22 to 3.27 Å) and 6.2 Rh–In (2.74 Å) bonds per nm², for the two new faces together.", "The slab is bare and stoichiometric. A learned potential (PET-OMat) chose its cut and starting positions, from which r²SCAN relaxed it. A reconstruction may have been missed, and no other thickness was tried.", "The remaining notes are on the crystal's structure and ground state.", "Tb is calculated as trivalent, with its 4f electrons held in the core, so their moment and levels are left out. Its PAW file is pslibrary's, regenerated with an added f projector that was set by agreement with VASP."], "values": {"surface_energy_J_per_m2": 0.91, "work_function_eV": 4.21, "tensile_surface_stress_averaged_over_directions_N_per_m": 1.9, "outer_atoms_move_out_from_slab_middle_A": {"In": 0.15}}, "structure": {"cell": {"a": 4.627, "c": 7.445}, "sites": [["Tb", "1a", 0, 0, 0], ["Rh", "1b", 0, 0, 0.5], ["In", "1c", 0.5, 0.5, 0], ["In", "4i", 0, 0.5, 0.3016]], "relaxed_in": "r²SCAN", "starting_structure": "a measured one from the Crystallography Open Database", "slab": {"atoms": 35, "thickness_A": 12.3, "surface_cell": {"a": 6.54, "b": 9.91, "gamma": 90.0}}}, "ground_state": {"method": "r²SCAN", "program": "our DFT code", "energy_above_hull_meV_per_atom": 0, "magnetic_order_without_4f_moments": "none"}, "run_times": {"this_property": ["The learned potential PET-OMat, first guess at the structure, which DFT may not use (7 atoms): 9 s on 4 vCPUs (AMD EPYC).", "The learned potential PET-OMat, screening and relaxations of candidate slabs, 3 runs (at most 112 atoms): from 40 s (1 face) to 4.2 min (13 faces) on 16 vCPUs (AMD EPYC), summing to 5.6 min.", "Our DFT code, r²SCAN relaxation in a fixed cell, 4 runs (cell with vacuum): from 18 s (14 atoms, 64 k-points, 4 steps) to 66 s (35 atoms, 24 k-points, 5 steps) on 16 vCPUs (AMD EPYC), summing to 3.0 min.", "Our DFT code, r²SCAN single point, 4 runs: from 22 s (14 atoms, 720 k-points) to 75 s (42 atoms, 48 k-points, cell with vacuum) on 16 vCPUs (AMD EPYC), summing to 3.4 min.", "Our DFT code, r²SCAN single point, 4 runs: from 23 s (7 atoms, 1,296 k-points) to 56 s (7 atoms, 1,458 k-points) on 4 vCPUs (AMD EPYC), summing to 2.8 min.", "Together these used 3.4 vCPU-hours.", "These runs were for 4 cuts of its faces together."]}}